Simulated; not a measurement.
{"formula": "AgNpTiO6", "space_group": "P-31c", "property": "refractive index and optical absorption", "method": {"name": "r²SCAN by independent particles, moved to HSE06's gap, without excitons, local fields, phonons or spin–orbit coupling", "program": "dft", "known_error": "In our tests on 54 crystals with direct gaps over 1.2 eV, it missed the refractive index measured below the gap by 3% on average, while Abbe numbers were about a quarter too high, and absorption near the edge was often only half the measured."}, "notes": ["The onsets share the error of HSE06's gap. In our three tests on gaps that end in an empty f level, HSE06 without spin–orbit coupling lay 0 to 1.1 eV above the measured optical gap.", "The remaining notes are on the crystal's structure and ground state.", "Where empty 5f levels set the gap, that in r²SCAN can be far narrower than a hybrid functional's, and we haven't tested it against measurement.", "With spin–orbit coupling a gap in r²SCAN is usually too narrow, so it needn't be nearer the real one than the gap without."], "caution": "Some of these results are doubtful; see the notes after them.", "values": {"refractive_index_at_long_wavelengths": 2.59, "electronic_permittivity": 6.71, "refractive_index_at_589_nm": 3.16, "refractive_index_at_589_nm_by_polarisation": {"across c": 3.28, "along c": 2.98}, "birefringence_at_long_wavelengths": 0.299, "birefringence_at_589_nm": 0.298, "abbe_number": null, "onset_of_direct_absorption_at_1_per_μm_eV": 1.95, "onset_above_band_gap_eV": 0.07, "onset_of_direct_absorption_at_10_per_μm_eV": 2.05, "direct_absorption_at_589_nm_per_μm": 14, "efficiency_of_an_ideal_solar_cell_0.5_μm_thick_by_direct_absorption_percent": 22.7}, "structure": {"cell": {"a": 5.372, "c": 9.618}, "sites": [["Ag", "2b", 0, 0, 0], ["Np", "2c", "1/3", "2/3", 0.25], ["Ti", "2d", "2/3", "1/3", 0.25], ["O", "12i", 0.0073, 0.3761, 0.6415]], "relaxed_in": "r²SCAN", "starting_structure": "a calculated one from the Alexandria database"}, "ground_state": {"method": "r²SCAN", "program": "dft", "energy_above_hull_meV_per_atom": 74, "magnetic_order": "none"}, "notes_on_the_results": {"notes": ["Every transition is moved up by 1.36 eV, which makes the least direct gap 1.95 eV, as in HSE06. The band gap in HSE06 is 1.88 eV, and without phonons nothing is absorbed between the two.", "The transition across r²SCAN's least direct gap, at M, is weak: its Kane energy 2|p|²/m is 0.04 eV, as a mean over polarisations (0.05 across c and 0.00 along c). No transition at that point up to 3.0 eV higher has a mean Kane energy of 1 eV.", "Some polarisation reaches 1 per μm at 1.95 eV, and at 2.07 eV all of them do, a spread of 0.12 eV. By axis, it is first reached at 1.95 eV across c and 2.07 eV along c.", "Up to 9 eV, the mean ε₂, smoothed by 0.1 eV, has 5 peaks, of which the lowest in energy and the most prominent are 3.3 at 2.2 eV, 8.4 at 3.0 eV, 7.2 at 4.9 eV and 5.7 at 6.4 eV.", "Light of 589 nm lies above the direct gap, so the index there is the real part of a complex one, which we haven't tested and which can change fast with the wavelength. The mean index doesn't rise from 656 nm to 486, where it is 3.10 and 2.80, so it has no Abbe number.", "Sunlight (AM1.5G) offers 17.5 mA/cm² above the band gap of 1.88 eV, of which a film 500 nm thick on a mirror, with no reflection at its front, absorbs 15.6 by direct transitions. With only the radiative loss of a perfect absorber with that gap, a film's efficiency would be 22.7%. That is as uncertain as the absorption near the edge.", "The shift exceeds the gap that it corrects, so the strength of the absorption near the edge is uncertain. With an empty 5f shell, the real absorption can begin far under HSE06's gap. UO₃'s begins about 1 eV under it (Wei et al., Chem. Sci. 16, 6744, 2025), and uranyl salts absorb from 2.5 eV (Skrodzki et al., Sci. Rep. 8, 11629, 2018), though our HSE06 gives UO₂F₂ a gap of 5.0 eV. If p, d or f levels of Np form a band edge, spin–orbit coupling mixes them, which can brighten a weak or forbidden transition, though not one that parity forbids, and can shrink the spread between polarisations. r²SCAN misplaces the f levels of Np, so the transitions from or to them are unreliable.", "Spin–orbit coupling, which is left out, narrows the least direct gap by 0.32 eV, and may move the onsets by as much. A solar cell's efficiency could be far from this one."]}, "run_times": {"this_property": ["HSE06 single point with band energies (18 atoms, 75 k-points, bands at 3 k-points): 2.2 min on 16 vCPUs (Intel Xeon).", "r²SCAN single point with independent-particle optics, 2 runs (18 atoms, 196 k-points): 69 s (1 k-point for the optics, 58 empty bands) and 7.5 min (87 empty bands, k·p interpolation between the k-points) on 4 vCPUs.", "Together these used 70 vCPU-minutes."]}}